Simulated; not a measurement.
{"formula": "W5Cr", "space_group": "Cmmm", "property": "plasma frequency and Fermi velocity", "method": {"name": "r²SCAN", "program": "The DFT code and BoltzTraP2 26.3.1", "known_error": "In our tests on 28 metals, its plasma frequencies missed the measured ones by 13% in the median and were mostly too high, most of all in the magnets Fe and FeSn, at 1.7 and 2.6 times the measured."}, "notes": ["BoltzTraP2 interpolated the bands from 6741 irreducible k-points. The sums over the Fermi surface are at 300 K, without spin–orbit coupling. The plasma frequency is Drude's, unscreened. All electrons are taken to have one mean free path λ, which isn't calculated. Correlations that make electrons heavier are left out.", "The remaining notes are on the crystal's structure and ground state.", "r²SCAN puts the magnetic metals Cr, Fe and Co too low in energy beside many of their compounds, so one that has been made can seem unstable, most of all where that element is among its competing phases."], "structure": {"cell": {"a": 4.422, "b": 13.227, "c": 3.126}, "sites": [["W", "2a", 0, 0, 0], ["W", "4i", 0, 0.3371, 0], ["W", "4j", 0, 0.1655, 0.5], ["Cr", "2c", 0.5, 0, 0.5]], "relaxed_in": "r²SCAN", "starting_structure": "a calculated one from the Alexandria database"}, "values": {"plasma_frequency_eV": 5.77, "rms_fermi_velocity_1e5_m_per_s": 6.64, "resistivity_times_mean_free_path_1e-16_ohm_m2": 10.4, "lowest_plasma_frequency_eV": 5.68, "highest_plasma_frequency_eV": 5.86, "resistivity_times_mean_free_path_along_best_axis_1e-16_ohm_m2": 9.89, "resistivity_times_mean_free_path_along_worst_axis_1e-16_ohm_m2": 11.5}, "ground_state": {"method": "r²SCAN", "program": "dft", "energy_above_hull_meV_per_atom": 92, "magnetic_order": "none"}, "notes_on_the_results": {"notes": ["The plasma frequency is 5.86 eV along c, 5.77 along a and 5.68 along b, with a root mean square of 5.77. On their own k-mesh, these sums have 0.44 states per eV and atom at the Fermi level.", "The resistivity times λ is 9.89 × 10⁻¹⁶ Ω m² along c, 10.1 along a and 11.5 along b, with a harmonic mean of 10.4."]}, "run_times": {"this_property": ["r²SCAN single point with band energies, 5 runs (6 atoms, 486 k-points): from 19 s (bands at 149 k-points) to 27 s (bands at 320 k-points) on 4 vCPUs (AMD EPYC), summing to 2.0 min.", "r²SCAN single point with band energies, 8 runs (6 atoms, 486 k-points): from 8 s (bands at 360 k-points) to 16 s (bands at 1,685 k-points) on 16 vCPUs (AMD EPYC), summing to 1.8 min.", "BoltzTraP2, band interpolation and Boltzmann transport, 4 runs (6 atoms, 9 bands): from 15 s (360 irreducible k-points) to 50 s (2,430 irreducible k-points) on 4 vCPUs (AMD EPYC), summing to 1.7 min.", "BoltzTraP2, band interpolation and Boltzmann transport (6 atoms, 9 bands, 6,741 irreducible k-points): 3.0 min on 32 vCPUs (AMD EPYC).", "Together these used 2.3 vCPU-hours."]}}